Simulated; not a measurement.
{"formula": "BaTi2O5", "space_group": "Pnma", "property": "point defect", "of": {"defect": "Cl on O's site", "site": ["O", "4c", 0.0996, 0.25, 0.9246]}, "method": {"name": "r²SCAN supercell at one k-point, searched from several starting structures in PBEsol, relaxed in VASP, given its energies by single points in our DFT code, corrected for its size, and set against HSE06's band edges", "program": "VASP 6.6.1 for the supercells' structures, with our DFT code for their energies, our DFT code for the band edges and the permittivity, and pydefect 0.10.1 for the correction", "known_error": "Twenty donors' levels were 0.15 eV from measured ones on average, but the seven deeper than 0.1 eV were 0.4 off and the worst 1.4; formation energies were 0.5 eV off for Schottky and Frenkel pairs, nearly all in halides, and a like calculation of neutral oxygen vacancies was 0.8 eV off. All those tests but the oxygen vacancies' had VASP's energies for the supercells, and not our DFT code's. The cells weren't relaxed again in our DFT code, which would usually change the energies only slightly. A capture's relaxation and emission peak are more sensitive to that."}, "notes": ["Only the nearest neighbours are listed, so longer bonds may be left out. In such a compound of Ti, HSE06's gap may be too wide as well as too narrow, and the levels' depths err with it. The edges' error also passes into the formation energies of charged states, and of those with a shallow or localised carrier.", "The remaining notes are on the crystal's structure and ground state.", "In a wide-gap oxide of Ti, V, Nb, Ta, Mo or W, the gap in r²SCAN is typically 0 to 15% below the measured edge of absorption, by our tests."], "caution": "Some of these results are doubtful; see the notes after them.", "values": {"host_band_gap_eV": 4.54, "stable_charges": [1, 0], "further_charges_may_be_stable": true, "transition_levels": [{"charges": "+1/0", "above_valence_band_eV": 3.95, "below_conduction_band_eV": 0.59, "kind": "electron localised at the defect"}], "formation_energy_with_fermi_level_at_valence_band_top_eV": {"+1": -2.48, "0": 1.47}, "formation_energy_with_fermi_level_in_mid_gap_eV": -0.21, "growth_for_these_energies": {"favours_the_defect": "most", "chemical_potentials_from_elements_at_0_K_eV": {"Cl": -2.91, "O": -3.88}, "in_equilibrium_with": ["solid BaTiO₃ from the Materials Project", "solid BaCl₂ from the Materials Project", "solid Ba₄Ti₁₂O₂₇ from the Materials Project"]}, "unpaired_electrons": {"+1": 0, "0": 1}, "capture_of_a_carrier": {"charge_before": 0, "captures": "hole", "zero_phonon_line_eV": 3.95, "relaxation_energy_eV": 0.77, "mean_phonon_energy_meV": 82, "huang_rhys_factor": 9.5, "classical_barrier_to_nonradiative_capture_eV": 3.25, "emission_peak_if_radiative_eV": 3.17, "emission_width_at_300_K_eV": 0.62}}, "structure": {"cell": {"a": 10.304, "b": 3.919, "c": 10.913}, "sites": [["Ba", "4c", 0.05, 0.25, 0.177], ["Ti", "4c", 0.1468, 0.25, 0.5923], ["Ti", "4c", 0.2662, 0.25, 0.8974], ["O", "4c", 0.0996, 0.25, 0.9246], ["O", "4c", 0.1992, 0.25, 0.417], ["O", "4c", 0.2654, 0.25, 0.7201], ["O", "4c", 0.3258, 0.25, 0.0694], ["O", "4c", 0.4893, 0.25, 0.8508]], "relaxed_in": "r²SCAN", "starting_structure": "a calculated one from the Materials Project"}, "ground_state": {"method": "r²SCAN", "program": "our DFT code", "energy_above_hull_meV_per_atom": 1, "magnetic_order": "none"}, "notes_on_the_results": {"notes": ["Charges from +1 to −1 were calculated, in a supercell of 96 atoms whose images lie 10.3 Å apart. There, at one mean-value k-point, away from Γ, VASP relaxed nine defect structures with PBEsol, and then, with r²SCAN, the best at each charge that the defect held. A relaxation stops, often at its first step in the second functional, once it is predicted to gain under 4 meV more in the first or 8 meV in the second, and that gain is counted. One that runs out of steps may have up to 50 meV left. The size correction (after Kumagai and Oba) uses a static permittivity of 15 to 25 by axis. Of three sites it is on the one that is lowest at a charge of +1, by 1.41 and 1.63 eV in PBEsol. Its other charges were started only there, and on another site its levels may differ. Of the five sites that O has, only three were calculated.", "Aligned by the mean electrostatic potential, HSE06's valence-band top lies 0.69 eV below r²SCAN's, and its conduction-band bottom 0.57 eV above r²SCAN's, whose gap is 3.28 eV with the supercell's settings. Unless it is said below, a deep level stays put while those edges move, so its depth changes by that edge's shift.", "The formation energies and levels are from single points in our DFT code with r²SCAN, at the same k-point, on the structures that VASP relaxed: the perfect cell's and the defect's at a charge of +1, and also as the trapped electron distorts it. The elements' energies are our DFT code's too, as the chemical potentials are. The structures, the spins, the orbitals that decide which states count and the relaxation that follows a capture are VASP's. So are r²SCAN's own gap and band edges above, and the energy by which the perfect crystal traps a carrier, which therefore compares only roughly with the energies here.", "At the level (+1/0) the electron is localised on a single Ti (one with 1 Cl and 5 O neighbours). Its energy is taken from the orbital that it fills, in the distorted cell with that orbital empty, since r²SCAN would spread it out, and moves with the conduction-band bottom from r²SCAN to HSE06. It isn't known whether the defect can turn negative, since no starting structure put a second electron into the first one's distortion.", "At a charge of +1, it has 1 Ti at 2.43 Å and 3 Ba at 2.95 Å, where O had 1 Ti at 1.74 Å and 3 Ba at 2.73 to 2.80 Å. At a charge of 0 the defect has the localised electron. 66% of its orbital is on one Ti. The Ti's 5 bonds to O, of 1.88 to 1.96 Å, lengthen by between 0.01 and 0.11 Å, and its bond to Cl, of 2.43 Å, hardly changes.", "These energies put the crystal 1 meV per atom above its competing phases of other formulas, which is within the functional's error, so it is taken as level with them, which narrows the chemical potentials' range or fixes them.", "At a charge of 0 the defect can capture a hole from the valence-band top, which frees 3.95 eV. The atoms then move, by 1.6 amu^½ Å in mass-weighted distance, and give 0.77 eV to phonons, so the emission peaks at 3.17 eV. Of that relaxation, 0.29 eV is the correction for the cell's size, mostly for the ions' polarisation beyond it. The motion and its forces are only those within the cell. By the forces that set off that motion, the phonons' mean energy is 82 meV, and so the Huang–Rhys factor is 9.5. That makes the band 0.59 eV wide at half its height in the cold, and 0.62 eV at 300 K. The two states' parabolas cross 3.2 eV up, which is the classical barrier to capture without light. Any error in HSE06's gap passes into these energies. Stiff modes rule the phonons' mean energy, so the Huang–Rhys factor is a lower bound. The hole is taken from its band's edge, though by this method it first traps itself in this crystal, by 0.64 eV, which would lower the zero-phonon line by as much. In our tests in GaN, this method's emission peaks were 0.15 to 0.9 eV too low.", "At a charge of −1 the extra electrons spread widely from each of the search's usual starting structures that settled in PBEsol, whose conduction band lies too low. So three distorted starting structures were relaxed again at a k-point where that band lies 0.24 eV higher. None gave a settled structure with those electrons localised in the gap. A DX centre isn't ruled out.", "By this method an electron also traps itself in the perfect crystal, by perhaps 0.26 eV, so no more than the rest of its depth binds it to the defect.", "Cl₂ and O₂ are taken as no richer than at 1000 K and 1 bar, and all else is at 0 K. With the Fermi level less than 2.48 eV above the valence-band top its energy is below zero, so it would form until it had pushed the Fermi level back."]}, "run_times": {"this_property": ["Our DFT code, r²SCAN single point, 4 runs: from 22 s (32 atoms, 24 k-points) to 58 s (96 atoms, 1 k-point, charged cell) on 4 vCPUs, summing to 3.2 min.", "Our DFT code, HSE06 single point with band energies (32 atoms, 12 k-points, bands at 1 k-point): 1.8 min on 16 vCPUs (AMD EPYC).", "Our DFT code, r²SCAN single point with band energies (32 atoms, 48 k-points, bands at 4 k-points): 11 s on 16 vCPUs (AMD EPYC).", "Our DFT code, r²SCAN single point with band energies (32 atoms, 48 k-points, bands at 13 k-points): 2.0 min on 4 vCPUs (Intel Xeon).", "Our DFT code, r²SCAN DFPT Γ-point phonons, permittivity and Born charges with their ground state (32 atoms, 24 k-points, further k-points of its own for the field's response): 1.7 min on 16 vCPUs (AMD EPYC).", "pydefect, finite-size charge corrections, 12 runs: 2 to 4 s each on 4 vCPUs (AMD EPYC), summing to 30 s.", "Its runs, timed or not, include those on the perfect crystal, and any on an element, but not those behind its hull of competing phases."]}}